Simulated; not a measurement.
{"material": "amorphous As₅₀Ge₂₀Se₃₀", "nominal_atomic_percent": {"As": 50.0, "Ge": 20.0, "Se": 30.0}, "how_its_cells_were_made": "A learned potential (a NEP) cooled 6 melts of about 100 atoms (starting temperature 1200 K) at 0.7 K/ps, under 0.3 GPa, and another, PET-MAD, annealed them. VASP, in r²SCAN+rVV10 without spin, then relaxed each glass's atoms and volume at 0 K. The melts were cooled under a load, which was chosen to bring six trial glasses near their measured densities. So fast a quench leaves more disorder than a real glass has, and the composition may really crystallise or unmix.", "cell": "Number 2 of 6. One cell's values scatter about the glass's.", "atoms_in_the_cell": {"As": 50, "Ge": 20, "Se": 30}, "structure": {"method": "A learned potential's quench, last relaxed in r²SCAN+rVV10 by our DFT code.", "cubic_cell_side_angstrom": 13.862, "positions_angstrom": {"As": [[3.51, 1.54, 8.37], [2.55, 10.04, 12.47], [5.8, 4.93, 0.37], [0.97, 8.27, 9.23], [3.88, 6.89, 11.7], [4.42, 13.41, 9.48], [1.6, 4.48, 5.7], [2.71, 2.49, 10.51], [5.99, 13.08, 1.87], [8.97, 2.33, 8.21], [8.73, 1.42, 3.92], [13.06, 11.86, 11.14], [12.39, 5.24, 1.53], [3.98, 3.58, 1.3], [7.2, 0.98, 9.21], [13.52, 2.0, 8.02], [7.39, 0.68, 0.4], [5.22, 12.45, 7.36], [7.34, 10.97, 1.79], [8.85, 11.92, 0.06], [7.43, 5.52, 10.22], [2.34, 12.42, 10.26], [2.64, 7.88, 13.7], [3.4, 12.45, 5.55], [13.32, 4.21, 6.89], [3.8, 5.21, 3.22], [3.14, 9.29, 8.66], [1.71, 6.38, 10.65], [10.54, 7.17, 4.3], [12.4, 2.74, 1.06], [6.23, 9.96, 13.63], [0.59, 6.66, 12.89], [1.59, 0.96, 6.95], [4.27, 9.14, 10.87], [7.19, 10.77, 10.27], [8.69, 2.42, 1.68], [0.86, 3.7, 9.4], [12.41, 9.73, 6.14], [6.77, 13.79, 4.1], [6.75, 11.94, 12.24], [10.73, 10.96, 11.1], [3.17, 5.09, 7.55], [10.72, 13.56, 0.72], [5.37, 6.8, 1.96], [10.81, 4.87, 3.39], [1.24, 0.61, 11.26], [12.29, 7.26, 6.03], [13.13, 3.83, 11.33], [11.79, 3.39, 5.08], [10.18, 9.95, 13.42]], "Ge": [[8.38, 12.68, 9.45], [10.4, 13.59, 3.19], [3.54, 7.46, 6.86], [3.21, 11.01, 2.06], [0.56, 6.58, 4.84], [5.49, 4.82, 6.5], [0.46, 9.71, 11.18], [11.92, 10.32, 3.81], [8.4, 7.66, 7.65], [6.72, 2.34, 11.26], [13.75, 11.34, 2.49], [0.96, 2.31, 0.72], [5.58, 3.8, 4.21], [13.07, 2.19, 3.37], [7.56, 4.38, 8.02], [5.75, 1.06, 6.94], [10.17, 3.01, 10.3], [1.1, 12.71, 8.16], [7.12, 4.18, 2.3], [10.09, 10.18, 7.05]], "Se": [[1.57, 2.32, 3.03], [2.24, 8.24, 4.96], [9.52, 12.52, 7.36], [4.52, 10.74, 4.32], [11.44, 8.43, 2.44], [12.85, 8.33, 12.42], [8.18, 8.62, 13.04], [5.61, 7.1, 5.66], [11.98, 1.69, 11.09], [12.71, 12.31, 8.78], [8.11, 9.3, 6.0], [4.84, 1.48, 4.16], [1.18, 9.44, 1.92], [7.67, 6.47, 2.7], [12.53, 13.85, 4.21], [11.39, 5.06, 10.16], [1.53, 11.16, 6.45], [5.4, 4.16, 10.45], [9.22, 5.58, 6.81], [2.24, 4.09, 13.58], [6.48, 7.4, 9.07], [12.58, 12.04, 0.49], [5.46, 1.53, 13.08], [0.56, 6.02, 2.48], [10.14, 8.67, 8.91], [1.68, 12.77, 2.97], [9.95, 13.25, 11.19], [8.71, 3.19, 12.2], [9.78, 11.46, 3.98], [1.86, 0.29, 13.57]]}}, "density": {"method": "The volume that VASP's r²SCAN+rVV10 gave after the learned potential's quench.", "known_error": "It was about 4% under the measured density in 32 chalcogenide glasses and films.", "g_per_cm3": 4.72}, "thermal_conductivity": {"method": "Calculated by the harmonic theory of Allen and Feldman, in r²SCAN+rVV10 without spin, by our plane-wave PAW DFT code. That relaxed the cell's atoms again at its volume, to 0.003 eV/Å, and found its force constants by perturbation theory, at 300 eV and Γ. They were interpolated to 4×4×4 wavevectors, with the long-ranged forces of the Born charges. A mode's diffusivity sums its couplings to the others by the heat flux, and we gave that sum's delta function a Gaussian's standard deviation of 0.47 meV, which is four spacings of the lower half of the modes. The modes have Bose–Einstein statistics, and the structure is frozen at every temperature. Anharmonicity, the long free paths of sound waves, any electrons' heat and a film's interfaces are left out.", "known_error": "It usually reads low, and it failed its check on changes. For about 35 chalcogenide glasses and films at room temperature, it gave a median of about 0.75 of the measured value, and 0.6 to 1.15 for eight in ten. Most bulk selenides read about 0.7, as did Ge₂Sb₂Te₅, the best-measured film, while one laboratory's films and two Te-rich glasses mostly read high. It followed the changes among bulk Ge–Ga–Se glasses, but among like tellurides it did worse than assuming none. Other temperatures are unchecked, and many such glasses soften or crystallise below 600 K.", "at_300_k_w_per_m_k": 0.152, "along_x_y_and_z_at_300_k_w_per_m_k": [0.147, 0.16, 0.149], "by_temperature_w_per_m_k": {"100 K": 0.135, "150 K": 0.144, "200 K": 0.149, "250 K": 0.151, "300 K": 0.152, "400 K": 0.153, "500 K": 0.154, "600 K": 0.154}}, "dielectric_response": {"method": "Perturbation theory in r²SCAN+rVV10 by our DFT code, on one shifted k-point, with the ions' part from the harmonic modes at Γ. One soft mode can dominate that part in a cell.", "known_error": "These weren't checked against measurements, and defect levels in a quenched cell's gap can inflate them. In 99 chalcogenide cells the electronic constant was a median 6% above that of a method in VASP, and the static one 9%. In this cell, the program warned that the k-points may be too few for this response.", "electronic_dielectric_constant": 10.8, "static_dielectric_constant": 13.8, "mean_born_charges_e": {"As": 0.1, "Ge": 1.98, "Se": -1.49}}, "run_times": ["r²SCAN+rVV10 relaxation, perturbation theory with a field and Allen–Feldman sums in our DFT code (100 atoms): 966 s on 16 vCPUs (AMD EPYC)."]}